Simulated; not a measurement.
{"formula": "Ba3TiS5", "space_group": "I4/mcm", "property": "surface energy and band edges", "of": {"face": "(1 0 1)", "termination": "half a plane of S, with Ba at 1.15 Å beneath it as cut"}, "method": {"name": "r²SCAN+rVV10 on a slab, with HSE06 for the band edges that are marked so", "program": "dft", "known_error": "In our tests on ten faces, ionisation energies were on average 0.4 eV off in HSE06 and 0.8 in r²SCAN, and up to 1.1 and 1.7 too low (MgO), and seven faces' affinities 0.3 and 0.4 eV off on average, and up to 0.9 and 1.2; the surface energy is untested."}, "notes": ["The band edges are the crystal's own, and leave out the face's states in the gap.", "The cut leaves half of one plane on each side, and a face that ends in a whole plane can have very different values.", "The cut breaks 19.0 Ba–S (3.09 to 3.49 Å) bonds per nm², for the two new faces together.", "The slab is bare and stoichiometric. A learned potential (PET-OMat) chose its cut and starting positions, from which r²SCAN+rVV10 relaxed it, with its middle held. A reconstruction may have been missed.", "The remaining notes are on the crystal's structure and ground state.", "The gap in r²SCAN+rVV10 is typically 20 to 30% too narrow, by our tests."], "values": {"surface_energy_J_per_m2": 0.63, "ionisation_energy_eV": 5.24, "electron_affinity_eV": 3.58, "ionisation_energy_hse06_eV": 5.55, "electron_affinity_hse06_eV": 3.34, "gap_at_face_eV": 1.25, "filled_surface_states_above_valence_top_eV": 0.4, "tensile_surface_stress_averaged_over_directions_N_per_m": 0.4, "outer_atoms_move_out_from_slab_middle_A": {"S": -0.31}}, "structure": {"cell": {"a": 8.421, "c": 13.869}, "sites": [["Ba", "4a", 0, 0, 0.25], ["Ba", "8h", 0.1612, 0.6612, 0], ["Ti", "4b", 0, 0.5, 0.25], ["S", "4c", 0, 0, 0], ["S", "16l", 0.1492, 0.6492, 0.3478]], "relaxed_in": "r²SCAN+rVV10", "starting_structure": "a measured one from the Crystallography Open Database", "slab": {"atoms": 108, "thickness_A": 21.6, "surface_cell": {"a": 9.14, "b": 15.01, "gamma": 95.3}}}, "ground_state": {"method": "r²SCAN+rVV10", "program": "dft", "energy_above_hull_meV_per_atom": 0, "magnetic_order": "none"}, "run_times": {"this_property": ["The learned potential PET-OMat, first guess at the structure, which DFT may not use (18 atoms): 10 s on 4 vCPUs (AMD EPYC).", "The learned potential PET-OMat, screening and relaxations of candidate slabs, 3 runs (at most 128 atoms): from 1.9 min (1 face) to 5.9 min (12 faces) on 16 vCPUs (AMD EPYC), summing to 11 min.", "r²SCAN+rVV10 relaxation in a fixed cell, 8 runs (4 k-points, cell with vacuum): from 19 s (36 atoms, 5 steps) to 2.0 min (108 atoms, 6 steps) on 16 vCPUs (AMD EPYC), summing to 6.5 min.", "r²SCAN+rVV10 single point, 13 runs: from 14 s (36 atoms, 24 k-points) to 70 s (108 atoms, 6 k-points, cell with vacuum) on 16 vCPUs, summing to 7.8 min.", "r²SCAN+rVV10 single point, 3 runs: from 15 s (18 atoms, 36 k-points) to 26 s (36 atoms, 4 k-points, cell with vacuum) on 4 vCPUs (AMD EPYC), summing to 61 s.", "r²SCAN+rVV10 single point with band energies, 4 runs (cell with vacuum): from 57 s (54 atoms, 9 k-points, bands at 10 k-points) to 3.2 min (108 atoms, 6 k-points, bands at 14 k-points) on 16 vCPUs (AMD EPYC), summing to 7.5 min.", "r²SCAN+rVV10 single point with band energies, 2 runs (18 atoms, bands at 1 k-point): 12 s (16 k-points) and 13 s (3×3×3 k-mesh) on 4 vCPUs (AMD EPYC).", "HSE06 single point with band energies (18 atoms, 3×3×3 k-mesh, bands at 3 k-points): 39 s on 16 vCPUs (AMD EPYC).", "HSE06 single point, 3 runs (cell with vacuum): from 7.8 min to 12 min (both of those: 36 atoms, 4 k-points) on 16 vCPUs (AMD EPYC), summing to 31 min.", "HSE06 single point (72 atoms, 2 k-points, cell with vacuum): 44 min on 32 vCPUs (AMD EPYC).", "Together these used 41 vCPU-hours.", "These runs were for 4 cuts of its faces together."]}}